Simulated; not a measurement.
{"formula": "Tl2Ni(SeO3)2", "space_group": "C2/m", "property": "orbital make-up of the electronic states", "method": {"name": "r²SCAN+U+rVV10 (U = 2.4 eV on Ni), with Löwdin's projections of the states", "program": "our DFT code", "known_error": "In our tests on eleven compounds of Cr to Ni, VASP's U, which acts on other orbitals than our DFT code's, gave the d states 1 to 9 points more of the valence edge, in one made the lowest empty state another band's, and moved the d states' centre up by up to 0.4 eV and the anion's p down by up to 0.6 in the five where those were compared, while another choice of orbitals often changes a share by 10 to 60% of itself."}, "notes": ["Our DFT code projects the states on free atoms' orbitals, made orthogonal by Löwdin's method, and our own script averages over energy, so counts and shares are approximate.", "A shell's centre is the mean energy of the middle 80% of its filled states, over all its element's atoms, and its marks are the means around their 10% and 90% points. Its count includes its share of the bonds, so a formally empty shell has one too.", "What a shell has below the lowest energy that is counted, as in the 2s bands of N, O and F, is left out, so its count can be short.", "Energies are from the valence-band top, and states are counted down to −12 eV, or −17 for Tl 6s. A shell may have gaps between its marks, so its centre is a mean and needn't be a level. Weight in a distant band can pull a mark far out, and the centre too.", "The U lowers the filled states of the shell that it acts on and raises the empty ones, so these figures depend on its size.", "The shares of the highest filled and the lowest empty state are means over any states that are degenerate with them. Those within 0.3 eV can differ, since a flatter band nearby can outweigh that state.", "The rest of the states lies in shells that aren't named, such as most elements' outer s, or in no orbital, as between the atoms. Most metals' empty p shells aren't projected on, so their neighbours' counts and shares take in part of that weight.", "These states are calculated without spin–orbit coupling, which would split Se 4p and Tl 6p.", "The remaining notes are on the crystal's structure and ground state.", "In our tests on oxides of divalent Mn or Ni, the gap in r²SCAN with a U was mostly too narrow, by up to 1.8 eV.", "r²SCAN+U+rVV10 can choose the wrong magnetic order, or give one to a crystal that really has none."], "caution": "The crystal's structure or ground state is in some doubt; see the notes after the results.", "values": {"filled_shells": {"Tl 6s": {"electrons_per_atom": 1.8, "centre_eV": -3.2, "lower_mark_eV": -6.1, "upper_mark_eV": -0.5}, "Tl 6p": {"electrons_per_atom": 0.7, "centre_eV": -3.15, "lower_mark_eV": -6.5, "upper_mark_eV": -1.0}, "Ni 3d": {"electrons_per_atom": 8.2, "centre_eV": -3.8, "lower_mark_eV": -6.1, "upper_mark_eV": -1.7}, "Se 4p": {"electrons_per_atom": 2.1, "centre_eV": -5.32, "lower_mark_eV": -7.2, "upper_mark_eV": -1.8}, "O 2p": {"electrons_per_atom": 4.9, "centre_eV": -3.22, "lower_mark_eV": -7.0, "upper_mark_eV": -1.0}}, "shares_within_0.3_eV_of_the_valence_band_top_percent": {"O 2p": 58, "Tl 6s": 16, "Ni 3d": 10, "Se 4p": 7, "Tl 6p": 2, "the rest": 7}, "shares_within_0.3_eV_of_the_conduction_band_bottom_percent": {"Ni 3d": 82, "Tl 6p": 4, "O 2p": 3, "Se 4p": 1, "Tl 6s": 1, "the rest": 10}, "shares_of_the_highest_filled_state_percent": {"O 2p": 59, "Tl 6s": 17, "Ni 3d": 9, "Se 4p": 7, "Tl 6p": 1, "the rest": 8}, "shares_of_the_lowest_empty_state_percent": {"Ni 3d": 81, "Tl 6p": 5, "O 2p": 2, "Se 4p": 1, "Tl 6s": 1, "the rest": 10}}, "structure": {"cell": {"a": 11.713, "b": 5.291, "c": 7.676, "beta": 127.16}, "sites": [["Tl", "4i", 0.1859, 0, 0.7351], ["Ni", "2a", 0, 0, 0], ["Se", "4i", 0.4514, 0, 0.6867], ["O", "4i", 0.3679, 0, 0.1379], ["O", "8j", 0.1023, 0.2514, 0.236]], "relaxed_in": "r²SCAN+U+rVV10 (U = 2.4 eV on Ni)", "starting_structure": "a calculated one from the Alexandria database"}, "ground_state": {"method": "r²SCAN+U+rVV10", "program": "our DFT code", "energy_above_hull_meV_per_atom": 119, "magnetic_order": "antiferromagnetic"}, "notes_on_the_results": {"notes": ["The remaining notes are on the crystal's structure and ground state.", "The electrons with a U may settle in several states, and this is the lowest that a search found in this cell."]}, "run_times": {"this_property": ["Our DFT code, r²SCAN+U+rVV10 single point with density of states (22 atoms, 48 k-points, 567-point k-mesh for the density of states, spin-polarised): 3.3 min on 16 vCPUs (Intel Xeon)."]}}